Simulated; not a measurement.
{"formula": "KAuIn3", "space_group": "I4mm", "property": "Mössbauer parameters", "of": {"nucleus": "197Au"}, "method": {"name": "r²SCAN", "program": "dft", "known_error": "Those of linear gold(I) were 11 to 38% too small, and those of square-planar gold(III) up to 1.9 mm/s off, most of all where the measured one is near zero."}, "notes": ["Spin–orbit coupling is left out, which can move the gradients at and beside Au and In. In our tests it moved some heavy elements' by next to nothing, and Bi's in Bi₂Se₃ by over half.", "The line was fitted to shifts from −1.47 to +2.45 mm/s, so one outside that range may be further off."], "values": {"sites": {"Au": {"isomer_shift_mm_per_s": null, "quadrupole_splitting_mm_per_s": -0.6, "Vzz_1e21_V_per_m2": -5.69, "asymmetry": 0, "Vzz_axis": "along c (towards a neighbouring In)"}}}, "structure": {"cell": {"a": 4.802, "c": 12.037}, "sites": [["K", "2a", 0, 0, 0], ["Au", "2a", 0, 0, 0.381], ["In", "2a", 0, 0, 0.6073], ["In", "4b", 0, 0.5, 0.2601]], "relaxed_in": "r²SCAN", "starting_structure": "a calculated one from the Alexandria database"}, "ground_state": {"method": "r²SCAN", "program": "dft", "energy_above_hull_meV_per_atom": 12, "magnetic_order": "none"}, "notes_on_the_results": {"notes": ["The parameters are for atoms at rest. Velocities are for the γ ray of 77.3 keV. The splitting has the sign of eQVzz, for the ground level's tabulated quadrupole moment Q of +547 mb (Stone, IAEA, INDC(NDS)-0833, 2021).", "At Au the isomer shift comes out as +4.06 mm/s.", "By Löwdin's projections in the DFT code, Au's d orbitals hold 9.68 electrons, and dxy + dx²−y² − (dxz + dyz)/2 − dz² is 0.00, with z along the axis of Vzz. These counts move charge from anions to cations, so they compare only between sites with like neighbours, and to about 0.03 electron. A positive imbalance makes Vzz more positive, but uneven p orbitals, which aren't counted, often outweigh it.", "The isomer shift is against a source in Pt, from the density at the nucleus by a straight line that is fitted to the measured shifts of 12 sites. It misses those by nearly a fifth of their range, so the shift isn't given as a value."]}, "run_times": {"this_property": ["r²SCAN single point with electric field gradients (5 atoms, 3,087 k-points): 73 s on 4 vCPUs (Intel Xeon).", "r²SCAN single point with electric field gradients on a coarser k-mesh as a check (5 atoms, 1,600 k-points): 21 s on 4 vCPUs (Intel Xeon).", "r²SCAN single point (5 atoms, 800 k-points): 12 s on 4 vCPUs (AMD EPYC).", "Together these used 7.1 vCPU-minutes."]}}